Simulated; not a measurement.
{"formula": "CuGaSe2", "space_group": "I-42d", "property": "relaxed structure and ground state", "method": {"name": "PBE+D3", "program": "dft", "in_general": "The crystal is relaxed with density functional theory in a plane-wave PAW code, using PBE+D3, with spin. That is PBE, a GGA functional, with the D3(BJ) correction for dispersion forces. DFT starts from a learned potential's guess (PET-MAD or PET-OMat) where that lies near the starting structure, and from the starting structure too where the guess goes far. A few collinear magnetic orders are tried wherever a moment survives, and the relaxation keeps the starting symmetry unless such an order lowers it. All this is at 0 K, for perfectly ordered crystals, without zero-point energy, spin–orbit coupling or a Hubbard U."}, "values": {"volume_Å3_per_atom": 21.72, "density_g_per_cm3": 5.56, "formation_energy_eV_per_atom": -0.429, "band_gap_eV": 0.16, "least_direct_gap_eV": 0.16, "magnetic_order": "none"}, "structure": {"cell": {"a": 5.595, "c": 11.104}, "sites": [["Cu", "4a", 0, 0, 0], ["Ga", "4b", 0, 0, 0.5], ["Se", "8d", 0.2432, 0.25, 0.125]], "relaxed_in": "PBE+D3", "starting_structure": "a measured one from the Crystallography Open Database", "before_relaxation": {"space_group": "I-42d", "cell": {"a": 5.619, "c": 11.026}, "sites": [["Cu", "4a", 0, 0, 0], ["Ga", "4b", 0, 0, 0.5], ["Se", "8d", 0.2506, 0.25, 0.125]]}}, "measured": ["Measured at 293 K: a = 5.619 Å and c = 11.026 Å (Souilah et al., Journal of Solid State Chemistry, 2010; COD 1563485). The relaxed volume is 0.1% smaller. In the measured cell, the relaxed fractional coordinates put every atom within 0.05 Å of its measured place."], "notes_on_the_results": {"notes": ["Relaxed CuGaSe₂: space group I-42d, 8 atoms in the primitive cell, 21.72 Å³ per atom, 5.56 g/cm³", "Neighbours: Cu has 4 Se at 2.39 Å [CuSe₄ tetrahedron]. Ga has 4 Se at 2.44 Å [GaSe₄ tetrahedron]. Se has 2 Cu at 2.39 Å and 2 Ga at 2.44 Å. The shortest Cu–Cu distance is 3.94 Å, Cu–Ga 3.94 Å and Ga–Ga 3.94 Å.", "Formation energy: −0.429 eV per atom, from fcc Cu (space group Fm-3m), α-Ga (space group Cmce) and trigonal Se (space group P3_121).", "Magnetism: no moments survive from a start with parallel spins.", "Band gap (PBE+D3): 0.16 eV, direct, at Γ."]}, "run_times": {"this_calculation": ["PBE+D3 single point, 5 runs (8 atoms): from 3 s (75 k-points, light settings) to 28 s (75 k-points, spin-polarised) on 4 vCPUs, summing to 50 s.", "PBE+D3 relaxation (8 atoms, 5×5×5 k-mesh, 5 steps): 23 s on 4 vCPUs (Intel Xeon).", "PBE+D3 single point with band energies, 3 runs (8 atoms, 147 k-points): from 6 s (bands at 3 k-points) to 18 s (bands at 90 k-points) on 4 vCPUs, summing to 30 s.", "s-dftd3, D3 dispersion energies at several volumes (8 atoms): 2 s on 4 vCPUs (AMD EPYC).", "Together these used 7.0 vCPU-minutes."]}}